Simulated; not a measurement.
{"formula": "In2Si2O7", "space_group": "C2/m", "property": "point defect", "of": {"defect": "P on Si's site"}, "method": {"name": "HSE06 supercell at one k-point, with the atoms held where r²SCAN left them after a search in PBEsol, and corrected for its size", "program": "VASP 6.6.1, with our DFT code for the band gap and the permittivities, and pydefect 0.10.1 for the correction", "known_error": "Twenty donors' levels were 0.13 eV from measured ones on average, but the eight deeper than 0.1 eV were 0.3 off and the worst 1.2."}, "notes": ["Charges from +1 to −1 were calculated, in a supercell of 88 atoms whose images lie 10.3 Å apart. There, at one mean-value k-point, away from Γ, VASP relaxed ten defect structures with PBEsol, and then, with r²SCAN, the best at each charge that the defect held. A relaxation stops, often at its first step in the second functional, once it is predicted to gain under 4 meV more in the first or 8 meV in the second, and that gain is counted. One that runs out of steps may have up to 50 meV left. The size correction (after Kumagai and Oba) uses a static permittivity of 7.6 to 10.3 by axis.", "Only the nearest neighbours are listed, so longer bonds may be left out.", "The remaining notes are on the crystal's structure and ground state.", "The gap in r²SCAN is typically 20 to 30% too narrow, by our tests."], "caution": "Some of these results are doubtful; see the notes after them.", "structure": {"cell": {"a": 6.65, "b": 8.634, "c": 4.711, "beta": 102.82}, "sites": [["In", "4g", 0, 0.3078, 0], ["Si", "4i", 0.2201, 0, 0.4101], ["O", "2c", 0, 0, 0.5], ["O", "4i", 0.3897, 0, 0.7171], ["O", "8j", 0.2348, 0.1557, 0.2186]], "relaxed_in": "r²SCAN", "starting_structure": "a measured one from the Crystallography Open Database"}, "values": {"host_band_gap_eV": 4.71, "stable_charges": [1, 0], "transition_levels": [{"charges": "+1/0", "above_valence_band_eV": 4.64, "below_conduction_band_eV": 0.07, "kind": "shallow donor"}]}, "ground_state": {"method": "r²SCAN", "program": "our DFT code", "energy_above_hull_meV_per_atom": 0, "magnetic_order": "none"}, "notes_on_the_results": {"notes": ["VASP then ran HSE06 on two of the defect's structures and on the perfect cell, with the atoms held. Those are the states that were stable in r²SCAN or might become so, and the hybrid hasn't tested any other charge. The valence-band top is the perfect cell's highest level, moved by r²SCAN's step from its k-point to the true top, and the gap of 4.7 eV is HSE06's by our DFT code.", "As the Fermi level rises through the gap, the defect's charge goes from +1 to 0. (+1/0) is shallow: no deeper state of its electron was found, and a hydrogen-like model with a calculated band mass of 0.38 free-electron masses binds it by roughly 0.07 eV. No negative state was found to be stable in the gap.", "Counting from the valence-band top, the study from r²SCAN's energies, in the same gap, has (+1/0) shallow, about 0.07 eV from the conduction-band bottom by a hydrogen-like model.", "At a charge of +1, it has 4 O at 1.54 Å, where Si had 4 O at 1.63 Å.", "In HSE06 some of the charge is in a band at a charge of 0, so that state is left out.", "These further numbers aren't settled. A state at a charge of 0 isn't counted, since some of the charge is in a band. If it is counted, then by HSE06's own states, at +1 and 0, (+1/0) lies 0.30 eV inside the conduction band. The energy of so spread an electron depends on the cell. At its one k-point, the perfect crystal's lowest empty level lies 0.64 eV above the conduction-band bottom, and the electron gains up to 0.12 eV by exchange with itself.", "A shallow level's depth isn't the hybrid's own, since the model takes its mass and permittivity from the study in r²SCAN. HSE06 often makes so wide a gap too narrow, by a few tenths of an eV or, in the widest, by over 2 eV, so levels may lie further from one edge or both than is given, and one just inside the true gap may be missed."]}, "run_times": {"this_property": ["Our DFT code, r²SCAN single point (11 atoms, 80 k-points): 7 s on 4 vCPUs (AMD EPYC).", "Our DFT code, HSE06 single point with band energies (11 atoms, 48 k-points, bands at 3 k-points): 27 s on 16 vCPUs (AMD EPYC).", "Our DFT code, r²SCAN single point with band energies (11 atoms, 144 k-points, bands at 4 k-points): 11 s on 4 vCPUs (AMD EPYC).", "Our DFT code, r²SCAN DFPT Γ-point phonons, permittivity and Born charges with their ground state (11 atoms, 80 k-points, further k-points of its own for the field's response): 21 s on 16 vCPUs (AMD EPYC).", "pydefect, finite-size charge corrections, 13 runs: 2 to 3 s each on 4 vCPUs (AMD EPYC), summing to 28 s.", "Its runs, timed or not, include those on the perfect crystal, and the semilocal search for the defect's structures."]}}